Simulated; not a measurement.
{"formula": "KBe2ScF8", "space_group": "C2/m", "property": "relaxed structure and formation energy", "method": {"name": "r²SCAN", "program": "dft", "known_error": "On oxides and halides in our tests, it missed measured formation enthalpies by 0.07 eV per atom and volumes by 1% on average. Its competing phases and elements may have used any of our builds. Put on one zero, their energies agreed within 0.13 meV per atom in nine of ten, but about one magnetic run in fifty ended in another state."}, "notes": ["A learned potential took the relaxation's first steps, and DFT finished it. No distortion of lower symmetry was looked for, except any that an order of spins or orbitals brings, so the crystal may be unstable against one.", "The hull is built from a list of measured and predicted phases of these elements, in the same method. Most of those were relaxed by a learned potential and then loosely by DFT, which in a few left the potential's cell as it was.", "In our tests the cohesive energies of 22 transition metals missed by 0.4 eV per atom on average, and a compound carries its elements' errors in proportion.", "A label such as F1 counts that element's sites, in the structure's order.", "The formation energy is relative to bcc K, hcp Be, hcp Sc (ferromagnetic in r²SCAN, unlike the real metal; the moments lower that metal by about 40 meV per Sc atom) and F₂ molecules.", "Our list of phases has no other structure of this formula, so none was compared.", "The gap of a halide in r²SCAN is typically 25 to 35% too narrow, by our tests."], "structure": {"cell": {"a": 8.262, "b": 5.328, "c": 7.844, "beta": 93.56}, "sites": [["K", "2a", 0, 0, 0], ["Be", "4i", 0.3693, 0, 0.7169], ["Sc", "2c", 0, 0, 0.5], ["F", "4i", 0.2377, 0, 0.5629], ["F", "4i", 0.3058, 0, 0.8884], ["F", "8j", 0.0239, 0.2604, 0.3154]], "relaxed_in": "r²SCAN", "before_relaxation": {"source": "a calculated one from the Alexandria database", "space_group": "C2/m", "cell": {"a": 8.441, "b": 5.385, "c": 7.935, "beta": 93.04}, "sites": [["K", "2a", 0, 0, 0], ["Be", "4i", 0.3652, 0, 0.7193], ["Sc", "2c", 0, 0, 0.5], ["F", "4i", 0.2319, 0, 0.5703], ["F", "4i", 0.3068, 0, 0.8928], ["F", "8j", 0.0302, 0.2603, 0.3169]]}}, "values": {"formation_energy_eV_per_atom": -3.687, "energy_above_hull_meV_per_atom": 27, "cohesive_energy_eV_per_atom": 5.31, "band_gap_eV": 6.57, "gap_is_direct": true, "least_direct_gap_eV": 6.57, "density_g_per_cm3": 2.45, "volume_Å3_per_atom": 14.36, "magnetic_order": "none", "dimensions_of_bonding": 3, "is_polar": false, "nearest_neighbours_Å": {"Be–F": 1.47, "Sc–F": 2.0, "K–F": 2.72}, "neighbours": {"K": "10 F (2 at 2.72, 4 at 2.83 and 4 at 3.20 Å)", "Be": "4 F (1 at 1.47, 1 at 1.57 and 2 at 1.58 Å) [BeF₄ tetrahedron, angles 104 to 116°]", "Sc": "6 F (2 at 2.00 and 4 at 2.02 Å) [ScF₆ octahedron, angles 87 to 93°]", "F1": "1 Be at 1.57 Å and 1 Sc at 2.00 Å", "F2": "1 Be at 1.47 Å and 3 K (1 at 2.72 and 2 at 3.20 Å)", "F3": "1 Be at 1.58 Å, 1 Sc at 2.02 Å and 1 K at 2.83 Å"}, "shortest_distances_of_other_pairs_Å": {"Be–Sc": 3.37, "K–Be": 3.59, "K–Sc": 3.92}, "lowest_mixture_of_other_formulas": [{"formula": "KBeScF6", "space_group": "P2_1/m", "share_of_atoms": 0.75, "formation_energy_eV_per_atom": -3.784, "structure_is_by_analogy": true}, {"formula": "BeF2", "space_group": "P3_121", "share_of_atoms": 0.25, "formation_energy_eV_per_atom": -3.503, "structure_is_from": "the Materials Project"}], "energy_above_that_mixture_meV_per_atom": 27}, "notes_on_the_results": {"notes": ["Through its 4 F, Be shares corners with 3 Sc. Through its 6 F, Sc shares corners with 6 Be. That count leaves out K.", "No moments survive from a start with parallel spins.", "The band gap is direct, at Γ. The conduction bands are as low at the zone-boundary point k = (1, 0, 0), to within 0.01 eV. Here k is in the reciprocal axes of the conventional cell."]}, "run_times": {"relaxation_and_ground_state": ["The learned potential PET-MAD, first guess at the structure, which DFT may not use (12 atoms): 14 s on 4 vCPUs (AMD EPYC).", "r²SCAN single point, 2 runs (12 atoms): 7 s (48 k-points, spin-polarised) and 15 s (240 k-points) on 4 vCPUs (Intel Xeon).", "r²SCAN relaxation (12 atoms, 48 k-points, 6 steps): 17 s on 4 vCPUs (Intel Xeon).", "r²SCAN single point with band energies (12 atoms, 48 k-points, bands at 135 k-points): 9 s on 16 vCPUs (Intel Xeon).", "r²SCAN single point with band energies (12 atoms, 48 k-points, bands at 32 k-points): 10 s on 4 vCPUs (Intel Xeon).", "Together these used 6.6 vCPU-minutes."]}}